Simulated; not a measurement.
{"formula": "CsCu2Br3", "space_group": "Cmcm", "property": "point defect", "of": {"defect": "Cu vacancy"}, "method": {"name": "r²SCAN+rVV10 supercell at one k-point, searched from several starting structures in PBEsol, corrected for its size, and set against HSE06's band edges", "program": "VASP 6.6.1, with our DFT code for the band edges and the permittivity, and pydefect 0.10.1 for the correction"}, "notes": ["The remaining notes are on the crystal's structure and ground state.", "r²SCAN binds monovalent Cu in halides too weakly against divalent Cu and the metal, by 0.3 to 0.5 eV for each Cu atom in our tests against measurement. So it makes the real CuCl, CuBr and CuI unstable, and halides with less Cu too stable.", "r²SCAN+rVV10 puts Cu's and Ag's filled d levels too high, so such a compound's gap is typically 1 to 2 eV too narrow, and can close."], "caution": "Some of these results are doubtful; see the notes after them.", "values": {"stable_charges": null, "transition_levels": null, "formation_energy_with_fermi_level_at_valence_band_top_eV": null, "formation_energy_with_fermi_level_in_mid_gap_eV": null}, "structure": {"cell": {"a": 9.556, "b": 12.222, "c": 5.733}, "sites": [["Cs", "4c", 0, 0.1679, 0.25], ["Cu", "8e", 0.365, 0, 0], ["Br", "4c", 0, 0.6316, 0.25], ["Br", "8g", 0.2201, 0.8839, 0.25]], "relaxed_in": "r²SCAN+rVV10", "starting_structure": "a measured one from the Crystallography Open Database"}, "ground_state": {"method": "r²SCAN+rVV10", "program": "our DFT code", "energy_above_hull_meV_per_atom": 1, "magnetic_order": "none"}, "notes_on_the_results": {"notes": ["By its imaginary polar vibration the perfect crystal would distort at 0 K, and these numbers are for the undistorted form.", "Charges from +1 to −1 were calculated, in a supercell of 48 atoms whose images lie 11.1 Å apart. There, at one mean-value k-point, away from Γ, VASP relaxed seven defect structures with PBEsol, and then, with r²SCAN+rVV10, the best at each charge that the defect held. A relaxation stops, often at its first step in the second functional, once it is predicted to gain under 4 meV more in the first or 8 meV in the second, and that gain is counted. One that runs out of steps may have up to 50 meV left. The size correction (after Kumagai and Oba) uses a static permittivity taken as 7.1 to 7.5 by axis. In our DFT code's perturbation theory with r²SCAN a polar vibration is imaginary, at 36i cm⁻¹, so the crystal has no static permittivity of its own, and that vibration is taken as real and very soft.", "The band edges are HSE06's, by our DFT code, 3.1 eV apart. Aligned by the mean electrostatic potential, HSE06's valence-band top lies 0.94 eV below r²SCAN+rVV10's, and its conduction-band bottom 0.28 eV above r²SCAN+rVV10's, whose gap is 1.87 eV with the supercell's settings. Unless it is said below, a deep level stays put while those edges move, so its depth changes by that edge's shift.", "The defect's levels aren't settled, since the perfect crystal itself gains by the distortion that the defect sets off.", "What follows is what came out all the same, and none of it is settled. Started from the distortion around one of the defect's states, the perfect supercell falls by 0.10 eV in PBEsol, and each state's energy may hold a gain of that kind. As the Fermi level rises through the gap, the defect's charge goes from 0 to −1. (0/−1) lies 0.88 eV above the valence-band top and 2.21 eV below the conduction-band bottom: its hole traps itself on and around one Cu (one with 4 Br neighbours). That comes from the closed shell's own orbital, counted from the band edge, which avoids the self-interaction that spreads such a carrier. This level moves with that edge, so HSE06's shift is no part of its depth. In our tests a carrier that spreads this far over its neighbours came out 0.2 to 0.3 eV too deep in a cell of the usual size.", "At a charge of −1, its 4 nearest Br (at first 2.45 to 2.51 Å away) move by up to 0.1 Å outwards and 0.2 Å inwards, and its 3 nearest Cu (at first 2.58 to 2.87 Å away) move about 0.1 Å outwards. At a charge of 0 the defect has the trapped hole. 39% of its orbital is on one Cu, with 33% in all on two more Cu and 7% on one Br nearby. The first Cu's 4 bonds to Br, of 2.40 to 2.52 Å, change by between −0.12 and +0.05 Å. The Cu moves 0.21 Å relative to those neighbours.", "Formation energy, not settled: −0.64 eV with the Fermi level in mid-gap (0.03 eV at the valence-band top and −2.18 eV at the conduction-band bottom), with a chemical potential, counted from the element at 0 K, of 0.00 eV for Cu, in equilibrium with elemental Cu, solid CsCu₂Br₄ from Alexandria and solid Cs₃Cu₂Br₅ from the Materials Project. By these energies the crystal can't form from Br₂ at 1000 K and 1 bar (−1.08 eV for Br), so, of the growths that its competing phases allow, the one that needs the least of that gas is taken, whether or not it is the best. Where the energy is below zero, the defect would form until it had moved the Fermi level. These energies put the crystal 1 meV per atom above its competing phases of other formulas, which is within the functional's error, so it is taken as level with them, which narrows the chemical potentials' range or fixes them.", "At a charge of 0 the defect can capture an electron from the conduction-band bottom, which frees 2.21 eV. Its luminescence isn't settled, since its levels aren't, so these numbers are only for information. The atoms then move, by 6.1 amu^½ Å in mass-weighted distance, and give 0.34 eV to phonons, so the emission peaks at 1.87 eV. Of that relaxation, 0.20 eV is the correction for the cell's size, mostly for the ions' polarisation beyond it. The motion and its forces are only those within the cell. By the forces that set off that motion, the phonons' mean energy is 13 meV, and so the Huang–Rhys factor is 25. That makes the band 0.16 eV wide at half its height in the cold, and 0.31 eV at 300 K. The two states' parabolas cross 2.6 eV up, which is the classical barrier to capture without light. Any error in HSE06's gap passes into these energies.", "The remaining notes are on the crystal's structure and ground state.", "Its volume ends 5% smaller than in the measured structure from which it began, which is beyond the usual error."], "on_the_method": {"known_error": "This sort of defect wasn't checked systematically, but donors' levels deeper than 0.1 eV were 0.4 eV from measured ones on average, and anion vacancies' 0.6 eV; formation energies were 0.5 eV off for Schottky and Frenkel pairs, nearly all in halides, and a like calculation of neutral oxygen vacancies was 0.8 eV off."}}, "run_times": {"this_property": ["Our DFT code, r²SCAN single point, 2 runs (12 atoms): 6 s (32 k-points) and 18 s (120 k-points) on 4 vCPUs (Intel Xeon 6975P-C).", "Our DFT code, r²SCAN single point with band energies, 2 runs (12 atoms, 32 k-points): 9 s (bands at 4 k-points) and 12 s (bands at 55 k-points) on 4 vCPUs (Intel Xeon 6975P-C).", "Our DFT code, HSE06 single point (12 atoms, 36 k-points): 68 s on 16 vCPUs (Intel Xeon).", "Our DFT code, r²SCAN single point with band energies (12 atoms, 54 k-points, bands at 4 k-points): 16 s on 4 vCPUs (Intel Xeon).", "Our DFT code, r²SCAN DFPT Γ-point phonons, permittivity and Born charges with their ground state (12 atoms, 54 k-points, further k-points of its own for the field's response): 82 s on 16 vCPUs (Intel Xeon).", "pydefect, finite-size charge corrections, 15 runs: 1 to 4 s each on 4 vCPUs, summing to 41 s.", "Its runs, timed or not, include those on the perfect crystal, and any on an element, but not those behind its hull of competing phases."]}}